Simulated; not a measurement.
{"step": "CH3N(CH3)CH2CN(CH3)CH3* → CH3N(CH2)CH2CN(CH3)CH3* + H*", "face": "Ni(111)", "about": "Part of a network of reactions for the thermal atomic layer deposition of Ni on itself. The slab was cut from the crystal at rev-vdW-DF2's lattice (a = 3.497 Å), and is 6.1 Å thick, with its lowest 50% of atoms held. It's a magnet in rev-vdW-DF2, with up to 0.7 μB on an atom, and the learned potentials that proposed its structures take no spin. In rev-vdW-DF2's tests of this slab with Cl, CO and an adatom, a finer k-mesh than the energies' moved an energy of adsorption by up to 0.01 eV (0.8%), a wider cell (where the site was the same) by 0.007 eV (0.4%), and more held layers by 0.01 eV (0.6%), where the percentages are of those energies' mean size. r²SCAN+rVV10 makes the clean slab a stronger magnet than rev-vdW-DF2 does (0.81 μB an atom against 0.65), and can stand apart on it: counted from CH₄ and H₂, it puts a C atom 0.48 eV higher, against at most 0.13 on the pure metals without spin.", "method": "Plane-wave PAW DFT in our DFT code. rev-vdW-DF2 made the structures and vibrations, from starts that learned potentials proposed, and r²SCAN+rVV10, optB88-vdW and RPBE are single points on those structures. optB88-vdW is close kin to rev-vdW-DF2, so their agreement shows little, and RPBE has no dispersion, so it binds large fragments too weakly. A star marks what is adsorbed. Each fragment is alone in its cell on a clean face, where a film that grows is crowded and rough. Energies are electronic, with no zero-point energy unless they say so. The slab is Ni64, with its lowest 32 atoms held, in a cell of 0.85 nm² by 25 Å, with a dipole correction. Its k-mesh is 2×2 shifted for structures and 3×3 shifted for energies, which are extrapolated from a Gaussian smearing of 0.2 eV. Each energy had a search for lower electronic states. rev-vdW-DF2's also tested for a magnet, and the other methods have spin only where it found one. Wavenumbers are with the slab held still, so by the reduced mass the stretch of a bond to one of its atoms is too low, by up to about half where that atom is much the lighter. Reactants and products are each at their lowest found, and apart, from runs that aren't among those timed here. Atoms count as bonded within 1.22 times the sum of their covalent radii plus 0.1 Å, and hollows of different stacking aren't told apart.", "search": "The learned potential PET-MAD began 18 scans and 40 guesses with the bonds half made, and refined the lowest, which it also tried at 24 other places. Another learned potential climbed from 32 copies of the lowest tops. DFT tried 2 of the lowest paths, and a lower one may exist. Moves between sites and conformers are taken to be faster than the step. One calculator jumped between all these structures, which is the likely cause of any warning on its trajectory's energy.", "known_errors": ["Against 15 barriers of small molecules on Ru, Rh, Ir and NiAl, derived from measurements (three are those of functionals that match molecular beams, one of them RPBE), the mean absolute error was 0.41 eV (46% of the mean size) in rev-vdW-DF2, 0.50 (55%) in r²SCAN+rVV10, 0.35 (39%) in optB88-vdW and 0.16 (18%) in RPBE. On average rev-vdW-DF2 put the 7 from the gas 0.56 eV (77%) too low, the 5 splittings on the surface 0.29 eV (31%) too low and the 3 recombinations 0.28 eV (22%) too high. In rev-vdW-DF2, 29 differences between them of over 0.2 eV (0.87 on average) were 58% off, and 86% had the right sign. So rev-vdW-DF2 missed our pass mark (0.2 eV and 25%, with differences under 50% off and 85% right in sign). RPBE met it. Trends between faces are barely tested. No measured case had a halogen, a precursor or a large ligand, or was on Mo or a silicide.", "A random 162 steps were searched again on PET-MAD alone, about three times as hard and from another seed. In rev-vdW-DF2 its top was over 0.1 eV lower (about 14% of a typical barrier) in 24, and that much higher in 11. Only 10 of the lower ones were converged saddles that lead to the products, and those were at most 0.5 eV lower.", "As a test of the program alone, VASP made r²SCAN+rVV10 single points on the same structures for 1099 steps of smaller fragments without spin. Its barriers differed from our DFT code's by a mean 0.004 eV (0.6% of their mean size), and by at most 0.03."], "outcome": "The top is a saddle that was converged on DFT's forces, with a negative curvature along its mode. DFT relaxations from its two sides gave the structures before and after it. Those could stop at 0.05 eV/Å, so either may be a shelf and no true minimum.", "top_above_the_reactants_eV": {"rev-vdW-DF2": 0.75, "r²SCAN+rVV10": 0.81, "optB88-vdW": 0.86, "RPBE": 0.94, "range": "0.19 eV, 23% of their mean size (0.11 eV without RPBE)"}, "reaction_energy_eV": {"rev-vdW-DF2": -0.13, "r²SCAN+rVV10": -0.05, "optB88-vdW": -0.04, "RPBE": 0.09, "range": "0.22 eV, of values near zero (0.09 eV without RPBE)", "signs": "differ, but only by RPBE's"}, "rates": {"about": "By transition-state theory, at kT/h over the highest in free energy of the top and the two sides, with no tunnelling, diffusion or count of equivalent paths. Where two fragments meet, a constant is per site, and is to be multiplied by both coverages. The adsorbate's atoms vibrate harmonically on a rigid slab, with imaginary modes and those under 50 cm⁻¹ raised to that, which understates the entropy of what is loosely bound.", "°C": [200, 300, 400], "forward": {"rev-vdW-DF2_zero_point_change_to_the_top_eV": -0.18, "rev-vdW-DF2_prefactor_over_the_top_at_300_°C_per_s": "3.2e+12", "log10_rate_constant_per_s": {"rev-vdW-DF2": [6.4, 7.5, 8.3], "r²SCAN+rVV10": [5.7, 7.0, 7.9], "optB88-vdW": [5.2, 6.5, 7.5], "RPBE": [4.3, 5.8, 6.9], "range": [2.1, 1.7, 1.4], "range_without_RPBE": [1.2, 1.0, 0.8]}}, "backward": {"rev-vdW-DF2_zero_point_change_to_the_top_eV": -0.03, "rev-vdW-DF2_prefactor_over_the_top_at_300_°C_per_s": "9.7e+12", "log10_rate_constant_per_s": {"rev-vdW-DF2": [4.0, 5.6, 6.7], "r²SCAN+rVV10": [4.2, 5.7, 6.9], "optB88-vdW": [3.7, 5.4, 6.5], "RPBE": [4.2, 5.8, 6.9], "range": [0.5, 0.4, 0.4], "range_without_RPBE": [0.5, 0.3, 0.4]}}}, "in_rev-vdW-DF2": {"apart": {"CH3N(CH3)CH2CN(CH3)CH3*": "N to 1 Ni (×2); C to 2 Ni", "CH3N(CH2)CH2CN(CH3)CH3*": "C to 1 Ni; N to 1 Ni (×2); C to 2 Ni", "H*": "H to 3 Ni"}, "along_the_path": {"before": {"eV_against_the_top_on_the_structures_mesh": -0.74, "parting_C15–H16_Å": 1.1, "bonded": "N to 1 Ni (×2); C to 2 Ni"}, "top": {"eV_against_the_top_on_the_structures_mesh": 0.0, "parting_C15–H16_Å": 1.49, "bonded": "N to 1 Ni (×2); C to 2 Ni; C to 1 Ni; H to 1 Ni"}, "after": {"eV_against_the_top_on_the_structures_mesh": -0.59, "parting_C15–H16_Å": 2.37, "bonded": "N to 1 Ni (×2); C to 3 Ni; C to 1 Ni; H to 3 Ni"}}, "at_the_top": {"bonds_to_the_slab_Å": {"N5–Ni(s)": [2.02], "C10–Ni(s)": [1.91, 1.93], "N14–Ni(s)": [2.08], "C15–Ni(s)": [2.09], "H16–Ni(s)": [1.57]}, "own_bonds_Å": {"C1–N5": 1.48, "N5–C6": 1.48, "N5–C10": 1.48, "C10–C11": 1.52, "C11–N14": 1.49, "N14–C15": 1.48, "N14–C19": 1.48}, "bader_charge_e": -0.39, "bader_charges_e": {"C1": 0.28, "N5": -0.93, "C6": 0.28, "C10": -0.02, "C11": 0.3, "N14": -0.93, "C15": 0.13, "C19": 0.29}, "work_function_eV": {"clean": 5.33, "with_it": 3.37}, "d_band_centre_of_the_bonded_atoms_when_clean_eV": -1.46, "moment_of_the_cell_μB": {"clean": 41.45, "with_it": 39.58}, "largest_move_of_a_slab_atom_Å": 0.14, "wavenumbers_cm-1": "1001i 100 112 117 151 178 192 210 248 269 283 286 291 322 346 419 460 475 501 544 555 610 693 796 835 904 946 969 986 998 1027 1067 1106 1110 1121 1135 1143 1199 1226 1235 1301 1364 1375 1389 1392 1406 1408 1420 1426 1429 1432 1436 1646 2826 2875 2876 2880 2922 2930 2950 2954 2971 2989 2999 3001 3015", "structure_Å": "C1 0.00 0.00 2.84; H2 -0.72 0.63 2.30; H3 0.94 0.55 2.94; H4 -0.39 -0.24 3.85; N5 0.26 -1.24 2.07; C6 1.14 -2.12 2.87; H7 0.70 -2.31 3.86; H8 2.11 -1.61 3.00; H9 1.30 -3.07 2.33; C10 -0.95 -1.90 1.53; C11 -1.83 -2.51 2.61; H12 -1.87 -1.88 3.52; H13 -1.43 -3.50 2.91; N14 -3.22 -2.76 2.13; C15 -4.02 -1.52 2.13; H16 -5.17 -1.68 1.19; H17 -4.76 -1.52 2.94; H18 -3.39 -0.62 2.23; C19 -3.87 -3.80 2.94; H20 -3.90 -3.51 4.00; H21 -4.90 -3.95 2.57; H22 -3.33 -4.75 2.82; Ni(s) 0.73 -0.97 0.12; Ni(s) -0.56 -3.12 0.08; Ni(s) -1.76 -0.99 0.06; Ni(s) -3.06 -3.19 0.10; Ni(s) -4.26 -0.99 0.12"}}, "run_times": ["a search for a fragment's poses with the learned potential PET-MAD (86 atoms): 617 s on 16 vCPUs (AMD EPYC).", "a search for a step's saddles with the learned potential PET-MAD (86 atoms): 2,568 s on 16 vCPUs (Intel Xeon).", "rev-vdW-DF2 search for a saddle and its ends in our DFT code, with the learned potential PET-MAD choosing the steps (86 atoms): 2,802 s on 16 vCPUs (Intel Xeon).", "rev-vdW-DF2 relaxation of a slab in our DFT code (64 atoms): 78 s on 16 vCPUs (AMD EPYC).", "rev-vdW-DF2 single point on a slab in our DFT code, with a search for lower electronic states, 3 runs (64 to 86 atoms): 123 to 309 s each on 16 vCPUs (AMD EPYC, Intel Xeon).", "r²SCAN+rVV10 single point on a slab in our DFT code, with a search for lower electronic states, 2 runs (64 to 86 atoms): 859 to 2,798 s each on 16 vCPUs (AMD EPYC, Intel Xeon).", "optB88-vdW single point on a slab in our DFT code, with a search for lower electronic states, 2 runs (64 to 86 atoms): 272 to 463 s each on 16 vCPUs (AMD EPYC, Intel Xeon).", "RPBE single point on a slab in our DFT code, with a search for lower electronic states, 2 runs (64 to 86 atoms): 187 to 769 s each on 16 vCPUs (Intel Xeon).", "searches for saddles and their ends with a learned potential, and not DFT (86 atoms): 21 s on one shared H100.", "rev-vdW-DF2 force constants of an adsorbate by finite differences in our DFT code, 4 runs (86 atoms): 898 to 2,354 s each on 16 vCPUs (AMD EPYC, Intel Xeon)."]}